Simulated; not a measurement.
{"formula": "In6ReO12", "space_group": "R-3", "property": "dielectric response", "method": {"name": "r²SCAN finite displacements for the vibrations and the Born charges, by forces and Berry phases, and HSE06 perturbation theory for the electronic permittivity, at 0 K, in its magnetic order", "program": "dft", "known_error": "In our tests of this method on magnetic insulators in which HSE06 gave a value, most of them with a U, the electronic permittivity was typically 5% from the measured one (12 crystals, whose mean errors reached 10%), and the static one typically 7% (15, many measured at room temperature, whose mean errors reached 21%), but no tested crystal had a moment on a 4d or 5d metal."}, "notes": ["Perturbation theory here doesn't take r²SCAN with spin, so the electronic permittivity is HSE06's, on the same structure.", "The indices and the reflectance, at normal incidence, hold well below the gap and above the vibrations, and the polarisability is by Clausius and Mossotti's relation. A single permittivity is a mean over directions, and the single index and the reflectance follow from the mean electronic permittivity. The principal indices are listed lowest first, and the birefringence is their spread.", "Tensors have x along a and y in the plane of a and b, and a Born tensor is that of the atom at its site's listed position, with a row for each direction of the field. An element's sites are numbered in the structure's order.", "The listed frequencies are harmonic, at Γ and transverse, with each degenerate set given once. Stability away from Γ wasn't calculated.", "The values leave out spin–orbit coupling.", "The remaining notes are on the crystal's structure and ground state.", "The magnetic orders were compared without spin–orbit coupling, which is strong on Re, and can change which is lowest.", "r²SCAN can choose the wrong magnetic order, or give one to a crystal that really has none."], "caution": "Some of these results are doubtful; see the notes after them.", "structure": {"cell": {"a": 9.528, "c": 8.928}, "sites": [["In", "18f", 0.0329, 0.2482, 0.645], ["Re", "3a", 0, 0, 0], ["O", "18f", 0.0155, 0.177, 0.8838], ["O", "18f", 0.0198, 0.2185, 0.3943]], "relaxed_in": "r²SCAN", "starting_structure": "a calculated one from the Materials Project"}, "values": {"static_permittivity": 27.2, "electronic_permittivity": 4.77, "ionic_permittivity": 22.4, "refractive_index": 2.18, "principal_refractive_indices": [2.141, 2.206, 2.206], "birefringence": 0.065, "reflectance_below_the_gap": 0.138, "electronic_polarisability_Å3_per_formula_unit": 31.1, "static_permittivity_tensor": [[32.3, 0, 0], [0, 32.3, 0], [0, 0, 16.9]], "electronic_permittivity_tensor": [[4.87, 0, 0], [0, 4.87, 0], [0, 0, 4.58]], "born_charges_e": [{"site": "In", "mean": 3.59, "tensor": [[3.38, 0.36, 0.02], [0.27, 3.8, -0.55], [-0.16, 0.03, 3.58]]}, {"site": "Re", "mean": 7.91, "tensor": [[8.54, -0.06, 0], [0.06, 8.54, 0], [0, 0, 6.64]]}, {"site": "O1", "mean": -2.64, "tensor": [[-2.15, 0.91, -0.53], [0.85, -3.21, 1.23], [-0.65, 1.33, -2.55]]}, {"site": "O2", "mean": -2.26, "tensor": [[-2.42, -0.22, -0.15], [-0.1, -2.24, -0.07], [0.04, -0.17, -2.13]]}], "infrared_active_frequencies_cm-1": [100, 107, 134, 169, 184, 193, 236, 244, 308, 347, 360, 382, 419, 494, 511, 570, 604, 620], "permittivity_that_each_adds": [0.27, 6.35, 7.14, 0.08, 0.97, 0.14, 0.11, 0.12, 3.14, 0.56, 1.88, 0.07, 0.02, 0.77, 0.2, 0.31, 0.22, 0.09], "other_optical_frequencies_cm-1": [81, 105, 118, 130, 180, 207, 223, 266, 303, 339, 394, 446, 455, 490, 515, 621, 666, 782], "highest_polar_longitudinal_frequency_cm-1": 707}, "ground_state": {"method": "r²SCAN", "program": "dft", "energy_above_hull_meV_per_atom": 43, "magnetic_order": "antiferromagnetic"}, "notes_on_the_results": {"notes": ["Of the 22.4 that the ions add to the mean permittivity, 7.14 comes from the vibration at 134 cm⁻¹ (kinetic energy 43% O, 39% In and 18% Re), 6.35 from that at 107 cm⁻¹ (69% In, 18% O and 13% Re) and 3.14 from that at 308 cm⁻¹ (86% O and 10% In). The lowest vibration that adds 0.1 or more is at 100 cm⁻¹ (90% In), and adds 0.27. The polar vibrations' mean frequency, weighted by what each adds and taken over inverse squares, is 144 cm⁻¹.", "The lowest optical vibration's kinetic energy is 84% In and 16% O, and the highest one's 100% O.", "Where the gap without exact exchange is narrow or closed, as it is here, HSE06's electronic permittivity can be far off.", "The structure's symmetry forbids piezoelectricity.", "For comparison, the crystal was relaxed again and calculated wholly in PBEsol, with a U of 2.5 eV on Re. Its volume there is the same. Its gap on the k-mesh is then 0.40 eV. That gives a mean electronic permittivity of 6.15 and a static one of 29.1, with the lowest vibration at 80 cm⁻¹. That relaxation, and any run in PBEsol with phonons or Berry phases, count in this record's times, but not in its values.", "The remaining notes are on the crystal's structure and ground state.", "Without a U, the gap in r²SCAN of a compound with moments on an open d shell can be several times too narrow."]}, "run_times": {"this_property": ["r²SCAN finite-difference Γ-point phonons with their ground state (38 atoms, 80 k-points, spin-polarised): 19 min on 16 vCPUs (AMD EPYC).", "r²SCAN single point with Berry-phase polarisation, 20 runs (38 atoms, 5×5×5 k-mesh, spin-polarised): 17 s to 2.6 min each on 16 vCPUs (AMD EPYC), summing to 44 min.", "HSE06 single point (38 atoms, 3×3×3 k-mesh, spin-polarised): 58 s on 16 vCPUs (AMD EPYC).", "HSE06 DFPT permittivity and Born charges with their ground state (38 atoms, 3×3×3 k-mesh, further k-points of its own for the field's response, spin-polarised): 12 min on 32 vCPUs (AMD EPYC).", "PBEsol+U single point, 2 runs (38 atoms, 3×3×3 k-mesh, spin-polarised): 14 to 19 s each on 4 vCPUs (AMD EPYC).", "PBEsol+U single point, 2 runs (38 atoms, spin-polarised): 14 s (80 k-points) and 19 s (128 k-points) on 16 vCPUs (AMD EPYC).", "PBEsol+U search for the lowest filling of the orbitals (38 atoms, 9 k-points, spin-polarised, light settings): 2.2 min on 4 vCPUs (AMD EPYC).", "PBEsol+U relaxation (38 atoms, 50 k-points, spin-polarised, 4 steps): 20 s on 16 vCPUs (AMD EPYC).", "PBEsol+U single point with band energies, 2 runs (38 atoms, 80 k-points, spin-polarised): 16 s (bands at 3 k-points) and 61 s (bands at 70 k-points) on 16 vCPUs (AMD EPYC).", "PBEsol+U DFPT Γ-point phonons, permittivity and Born charges with their ground state (38 atoms, 80 k-points, 324-point k-mesh for the density and further k-points of its own for the field's response, spin-polarised): 12 min on 32 vCPUs (Intel Xeon).", "Together these used 30 vCPU-hours."]}}